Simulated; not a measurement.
{"formula": "CuSeS", "space_group": "P2_13", "property": "optical response and colour of a metal", "method": {"name": "r²SCAN", "program": "dft", "known_error": "In our tests on 21 metals, its reflectance near 633 nm missed the measured one by 4 percentage points in the median, but by 19 to 28 in copper, TiN and AuAl₂, and in an earlier test by 38 in VN."}, "notes": ["The spectrum is that of independent particles, without local fields or spin–orbit coupling. The free electrons' damping isn't calculated, but taken as 0.1 eV. The transitions between bands are smeared by 0.1 eV, and their lifetimes, which would smooth peaks and dips, are left out.", "A reflectance is a flat surface's at normal incidence, and the colour is that of its mirror reflection in daylight. They and ε are means over polarisations. The film is free-standing and has that mean ε, and the sunlight is AM1.5G. The sphere is far smaller than the wavelength, and a value for a range is a mean over photon energy. The dip is the lowest clear local minimum from 390 to 750 nm, and its place is only rough.", "r²SCAN puts the filled d bands of Cu too high, so any transitions from them begin too low, in a true metal by some tenths of an eV.", "The lowest plasmon is taken as the first energy at which ε₁ rises through zero with an ε₂ under 2, or under 5 if that zero is sharp. The strongest peak of energy loss can lie far higher."], "values": {"unscreened_plasma_energy_of_free_electrons_eV": 3.96, "lowest_plasmon_eV": 1.74, "interband_onset_eV": null, "width_of_clear_window_above_plasmon_eV": 0.0, "reflectance_percent": {"450 nm": 37, "550 nm": 25, "633 nm": 11, "650 nm": 10}, "permittivity_at_633_nm": {"ε1": 3.2, "ε2": 1.6}, "dip_in_reflectance": {"wavelength_nm": 660, "reflectance_percent": 9}, "interband_ε2": {"0.5 eV": 28, "0.75 eV": 16, "1 eV": 8.8, "1.25 eV": 6.0, "1.5 eV": 3.9, "2 eV": 1.4, "3 eV": 8.7, "5 eV": 5.8}, "colour_CIELAB": {"L*": 55, "a*": -10, "b*": -19, "C*": 22}, "sunlight_absorbed_by_an_opaque_piece_percent": 56, "daylight_through_a_10_nm_film_percent": 66, "absorption_of_a_small_sphere_in_water_um2_per_um3": {"400 to 700 nm": 12, "700 to 1350 nm": 21}, "mean_interband_ε2_from_800_to_2500_nm": 11}, "structure": {"cell": {"a": 5.962}, "sites": [["Cu", "4a", 0.0122, 0.0122, 0.0122], ["Se", "4a", 0.3916, 0.3916, 0.3916], ["S", "4a", 0.6032, 0.6032, 0.6032]], "relaxed_in": "r²SCAN", "starting_structure": "a calculated one from the Alexandria database"}, "ground_state": {"method": "r²SCAN", "program": "dft", "energy_above_hull_meV_per_atom": 58, "magnetic_order": "none"}, "notes_on_the_results": {"notes": ["With the transitions between bands, the lowest plasmon lies at 1.74 eV, where the mean ε₁ rises through zero and ε₂, with the free electrons' part, is 2.5. With such a loss a zero counts only if its width is under a fifth of its energy, and this one's width is 0.35 eV.", "Up to 8 eV, the mean ε₂ of the transitions between bands has local peaks of 11 at 2.8 eV, 7.6 at 5.4 eV and 12 at 6.8 eV. It is already over 1 at 0.3 eV, the lowest energy that is looked at, so no onset is given. It is over 1 at the plasmon, so no clear window, in which it would stay under 1, opens there.", "Between 0.5 and 5 eV, a small sphere of it in water absorbs with its most prominent peak at 1.58 eV, where its cross-section for each volume is 41 μm² per μm³ and ε is −2.3 + 3.7i. The sphere's plasmon needs ε₁ near −3.5 and a small ε₂."]}, "run_times": {"this_property": ["r²SCAN single point with independent-particle optics (12 atoms, 250 k-points, 147 bands, k·p interpolation between the k-points): 94 s on 4 vCPUs (Intel Xeon)."]}}